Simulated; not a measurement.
{"what": "One Br atom of 25 eV hits bare Mo(110), along the normal, as an ion from a plasma would", "aimed_at": "a point 0.1 Å from the highest Mo atom", "series": "Other records change one of the energy, the projectile, the angle, the aim and the surface.", "method": "Born–Oppenheimer dynamics on r²SCAN forces from plane-wave PAW DFT in VASP, at a cutoff of 400 eV, with the PAW files Mo_sv_GW and Br_GW, the Γ point, Gaussian smearing of 0.2 eV and no dipole correction. Our script moved the atoms by velocity Verlet, with a varying time step. The slab was relaxed in r²SCAN, to forces of 0.03 eV/Å, and starts at rest, with no thermal or zero-point motion. The Br arrives as a neutral atom with 25 eV far from the surface, and stands for an ion that has been neutralised on its way in. It starts 1.0 Å beyond a bond's length, without spin, which the metal would soon quench, and at the speed that gives the total energy of the spin-polarised atom far away. The atoms at the slab's back are on weak springs, with friction and a mass of at least 16 daltons, so that they take up the shock as a deep solid would. Atoms over 5.4 Å to the side of the first contact have a weaker friction, which takes up what would have spread sideways, unless the projectile has touched them or they're off their sites. Spin-polarised states are tried as atoms come loose, but only for H and for those with two or more unpaired electrons when free, and not always for fast ones, which can be taken out from 1 Å beyond a bond's length. If a trial's state is lower, and the atom or group that gains the moment is loose, that gets the difference back as motion, having been pulled back by too high a state. Otherwise the difference is lost. Whatever comes clear of the slab is taken out of the cell, and its energy is corrected for the rest of its way by calculating it and the slab apart. The run ends 60 fs after the last atom had 1 eV or was on its way out, or at a limit of time or steps. It goes on for up to 510 fs after the hardest collision while a halogen, or a projectile heavier than He, is driven in and most of the energy is potential, since it may then rebound. If a bond has changed, an atom other than H is over 2 Å from its place, or the slab has gained or lost an atom, it's then relaxed with its back held, which is a sudden quench.", "surface": "The slab was cut from the bulk crystal, with 5 atomic layers. The lowest 2 are held at the bulk's places. For this impact it was repeated sideways, to 2.17 times the area. The cell is Mo₁₃₀, over 182 Å², and 8.8 Å thick. Here only 26 atoms count as its back, and the rest are free.", "known_errors": "This is one trajectory, and no yield or mean. The first collision changes smoothly with the aim and the energy, but what leaves and what damage stays can change wholly with a shift of a few tenths of an Å, as a real surface's vibrations would bring. The surface is undamaged, where one under a plasma is soon disordered. The electrons stay in their ground state, so an ion's neutralisation energy and any heating of the electrons are left out. The usual cells' sizes and frictions were tested with the learned potential NEP89 and a ZBL repulsion, on 780 impacts of Ar at 25 to 75 eV on 13 surfaces, against cells of about 800 to 1,500 atoms, which for the amorphous ones were wider but no deeper. The projectile's fate was the same in 97%, and the energy that it kept differed by a mean 0.4% of the impact's. Where either cell lost an atom off its top, both lost as many in about 70%. The counts of broken bonds differed by 28% of their mean. This sort of impact hasn't been checked against measurements.", "depths": "Depths count down from the host's top, which is the highest atom of its own elements in the slab at rest, outside any loose molecule, and are negative above that. Bonds are judged by distance.", "first_atoms_near_the_line_of_flight_in_r²SCAN": [{"atom": "Mo", "depth_Å": 0.0, "off_the_line_by_Å": 0.1, "bonded_to": "10 Mo", "its_shortest_bond_Å": 2.64, "Bader_charge_e": -0.06}, {"atom": "Mo", "depth_Å": 2.12, "off_the_line_by_Å": 1.47, "bonded_to": "14 Mo", "its_shortest_bond_Å": 2.64, "Bader_charge_e": 0.06}, {"atom": "Mo", "depth_Å": 2.12, "off_the_line_by_Å": 1.67, "bonded_to": "14 Mo", "its_shortest_bond_Å": 2.64, "Bader_charge_e": 0.06}, {"atom": "Mo", "depth_Å": 4.37, "off_the_line_by_Å": 0.1, "bonded_to": "14 Mo", "its_shortest_bond_Å": 2.72, "Bader_charge_e": 0.02}], "outcome_in_r²SCAN": "The Br stays, and once relaxed lies 2.1 Å above the host's top, bonded to 3 Mo (2.65 to 2.72 Å). Nothing leaves within 540 fs. Once relaxed, the slab's remaining atoms are within 0.1 Å of their places, and no bond between them is broken or new.", "the_trajectory_in_r²SCAN": {"fs": 540, "steps": 158, "the_projectile's_greatest_depth_Å": -1.42, "its_closest_approaches_Å": {"Mo": 1.59}, "greatest_kinetic_energy_of_one_of_the_slab's_atoms_eV": {"Mo": {"in_the_trajectory": 22.54, "from_a_head-on_collision_of_two_free_atoms": 24.79}}, "where_the_energy_is_at_the_end_eV": {"the_motion_of_all_that_left": 0.0, "the_motion_of_all_that_stayed": 5.44, "potential_energy": 6.27, "taken_up_by_friction": 13.24, "lost_in_changes_of_electronic_state": 0.0, "lost_by_the_total's_error": 0.06}, "some_steps": {"columns": ["fs", "the projectile's depth, Å", "its kinetic energy, eV", "its nearest atom, Å", "the slab's kinetic energy, eV", "the potential energy, eV"], "rows": [[1.1, -3.66, 26.84, "Mo 3.66", 0.0, -1.84], [8.9, -3.03, 27.81, "Mo 3.03", 0.01, -2.82], [16.5, -2.4, 28.26, "Mo 2.38", 0.02, -3.29], [24.4, -1.77, 20.08, "Mo 1.77", 0.3, 4.57], [28.8, -1.52, 7.09, "Mo 1.59", 4.42, 13.61], [53.6, -1.66, 1.22, "Mo 3.09", 16.01, 7.72], [92.3, -2.17, 0.84, "Mo 3.29", 10.72, 13.33], [136.1, -2.41, 0.77, "Mo 3.21", 5.83, 17.66], [216.5, -2.05, 0.35, "Mo 2.19", 9.65, 10.14], [299.6, -2.45, 0.07, "Mo 2.70", 13.63, 2.84], [425.0, -2.55, 0.34, "Mo 2.76", 5.35, 8.32], [509.7, -2.08, 0.19, "Mo 2.41", 4.89, 7.29]]}}, "the_hardest_collision": {"about": "The step with the greatest force on the projectile, before anything had left. Its potential energy counts from the slab at rest and the projectile far away, and is a single point in each method on r²SCAN's structures. ", "fs": 28.8, "depth_Å": -1.52, "nearest_atom": "Mo", "distance_Å": 1.59, "r²SCAN_force_eV_per_Å": 68.8, "the_projectile's_kinetic_energy_eV": 7.09, "potential_energy_eV": {"r²SCAN": 13.61, "r²SCAN+rVV10": 13.38, "PBEsol": 12.74, "RPBE": 14.3}, "the_methods'_spread": "1.56 eV, which is 6% of the impact's energy"}, "afterwards": {"about": "The slab was relaxed in r²SCAN to forces of 0.05 eV/Å, which can leave a few tenths of an eV of strain. The lasting energy is that of this slab over the untouched slab's and the free projectile's. The other methods' are single points on r²SCAN's structures. One k-point couples the damage to its periodic images, so each method's value includes +0.04 eV, by which a shifted 2×2 mesh changes r²SCAN's on the same structures.", "lasting_energy_eV (negative is downhill)": {"r²SCAN": -3.98, "r²SCAN+rVV10": -4.26, "PBEsol": -4.35, "RPBE": -3.38}, "methods_on_its_sign": "they agree", "the_projectile's_place": "3.40 -0.14 2.12"}, "starting_structure": {"about": "36 atoms at and beneath the first contact, relaxed in r²SCAN. All places are in Cartesian Å, with x and y from the aim, and z from the host's top. The line of flight crosses x = y = 0 at z = 0.00.", "cell": [[8.532, -10.725, 0.0], [13.745, 4.022, 0.0], [0.0, 0.0, 22.8]], "atoms": ["Mo -0.09 -0.03 0.00", "Mo 2.28 -1.37 0.00", "Mo 0.38 2.65 0.00", "Mo -0.57 -2.71 0.00", "Mo -2.46 1.31 0.00", "Mo 2.75 1.31 0.00", "Mo -2.94 -1.37 0.00", "Mo 1.80 -4.06 0.00", "Mo -1.99 3.99 0.00", "Mo 5.12 -0.03 0.00", "Mo 3.22 3.99 0.00", "Mo -3.41 -4.06 0.00", "Mo -5.31 -0.03 0.00", "Mo 4.65 -2.72 0.00", "Mo 0.85 5.33 0.00", "Mo 1.33 0.64 -2.12", "Mo -1.52 -0.70 -2.12", "Mo 0.85 -2.04 -2.12", "Mo -1.04 1.98 -2.12", "Mo 3.70 -0.70 -2.12", "Mo 1.80 3.32 -2.12", "Mo -1.99 -3.39 -2.12", "Mo -3.89 0.64 -2.12", "Mo 4.17 1.98 -2.12", "Mo 3.22 -3.39 -2.12", "Mo -0.57 4.66 -2.12", "Mo 0.38 -4.73 -2.12", "Mo -3.41 3.32 -2.12", "Mo -4.36 -2.04 -2.12", "Mo -0.09 -0.03 -4.37", "Mo 2.28 -1.37 -4.37", "Mo 0.38 2.65 -4.37", "Mo -0.57 -2.71 -4.37", "Mo -2.46 1.31 -4.37", "Mo 2.75 1.31 -4.37", "Mo -2.94 -1.37 -4.37"]}, "run_times": ["r²SCAN relaxation in VASP, 2 runs (130 atoms): 4,029 to 4,378 s each on 32 vCPUs (AMD EPYC).", "single points of a free atom or molecule in VASP, in several spin states (r²SCAN) (1 atoms): 69 s on 16 vCPUs (AMD EPYC).", "a leg of a r²SCAN trajectory in VASP, 6 runs (131 atoms): 2,941 to 14,564 s each on 32 vCPUs (AMD EPYC, Intel Xeon).", "single points in VASP (r²SCAN, r²SCAN+rVV10, PBEsol, RPBE), 3 runs (130 to 131 atoms): 1,682 to 2,796 s each on 32 vCPUs (AMD EPYC).", "single points of a free atom or molecule in VASP, in several spin states (r²SCAN, r²SCAN+rVV10, PBEsol, RPBE) (1 atoms): 70 s on 16 vCPUs (AMD EPYC).", "r²SCAN relaxation in VASP, after an impact (131 atoms): 6,946 s on 32 vCPUs (Intel Xeon).", "single point in VASP (r²SCAN), 2 runs (130 to 131 atoms): 3,817 to 5,536 s each on 32 vCPUs (Intel Xeon).", "r²SCAN single point in VASP, with Bader's charges by critic2 (130 atoms): 1,314 s on 32 vCPUs (AMD EPYC)."]}